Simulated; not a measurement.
{"formula": "Na2BiPuO6", "space_group": "R3", "property": "orbital make-up of the electronic states", "method": {"name": "r²SCAN+U (U = 1 eV on Pu), with Löwdin's projections of the states", "program": "dft", "known_error": "We haven't tested it with a U on an f shell, and without a U another choice of orbitals often changes a share by 10 to 60% of itself, and typically moves a centre by 0.1 eV, or by 0.3 for an early metal's d and 0.7 for a metal's p."}, "notes": ["The DFT code projects the states on free atoms' orbitals, made orthogonal by Löwdin's method, and our own script averages over energy, so counts and shares are approximate.", "A shell's centre is the mean energy of the middle 80% of its filled states, over all its element's atoms, and its marks are the means around their 10% and 90% points. Its count includes its share of the bonds, so a formally empty shell has one too.", "What a shell has below the lowest energy that is counted, as in the 2s bands of N, O and F, is left out, so its count can be short.", "Energies are from the valence-band top, and states are counted down to −12 eV, or −17 for Bi 6s. A shell may have gaps between its marks, so its centre is a mean and needn't be a level. Weight in a distant band can pull a mark far out, and the centre too.", "The U lowers the filled states of the shell that it acts on and raises the empty ones, so these figures depend on its size.", "In reality the 5f states of Pu are much changed by spin–orbit coupling and by correlation, which are left out, so their figures are only a rough guide.", "The shares of the highest filled and the lowest empty state are means over any states that are degenerate with them. Those within 0.3 eV can differ, since a flatter band nearby can outweigh that state.", "The rest of the states lies in shells that aren't named, such as most elements' outer s, or in no orbital, as between the atoms. Most metals' empty p shells aren't projected on, so their neighbours' counts and shares take in part of that weight.", "The d shell of Pu is wide enough to take in part of the neighbours' states, so its weight in the filled states can be too high.", "These states are calculated without spin–orbit coupling, which would split Bi 6p.", "The remaining notes are on the crystal's structure and ground state.", "The ground state's two gaps alone don't show whether spin–orbit coupling has inverted the bands.", "With spin–orbit coupling a gap in r²SCAN+U is usually too narrow, unless the bands are inverted, so it needn't be nearer the real one than the gap without.", "r²SCAN+U can choose the wrong magnetic order, or give one to a crystal that really has none."], "caution": "The crystal's structure or ground state is in some doubt; see the notes after the results.", "values": {"filled_shells": {"Bi 6s": {"electrons_per_atom": 1.7, "centre_eV": -8.37, "lower_mark_eV": -11.5, "upper_mark_eV": -0.9}, "Bi 6p": {"electrons_per_atom": 1.2, "centre_eV": -4.4, "lower_mark_eV": -5.2, "upper_mark_eV": -2.2}, "Pu 6d": {"electrons_per_atom": 1.7, "centre_eV": -3.97, "lower_mark_eV": -4.9, "upper_mark_eV": -3.0}, "Pu 5f": {"electrons_per_atom": 4.7, "centre_eV": -2.61, "lower_mark_eV": -3.9, "upper_mark_eV": -1.2}, "O 2p": {"electrons_per_atom": 4.7, "centre_eV": -2.79, "lower_mark_eV": -4.7, "upper_mark_eV": -1.3}}, "shares_within_0.3_eV_of_the_valence_band_top_percent": {"O 2p": 60, "Pu 5f": 15, "Bi 6s": 14, "the rest": 10}, "shares_within_0.3_eV_of_the_conduction_band_bottom_percent": {"Pu 5f": 76, "O 2p": 19, "Bi 6p": 2, "the rest": 3}, "shares_of_the_highest_filled_state_percent": {"O 2p": 70, "Bi 6s": 18, "the rest": 12}, "shares_of_the_lowest_empty_state_percent": {"Pu 5f": 76, "O 2p": 13, "Bi 6p": 6, "the rest": 4}}, "structure": {"cell": {"a": 5.785, "c": 14.779}, "sites": [["Na", "3a", 0, 0, 0], ["Na", "3a", 0, 0, 0.4948], ["Bi", "3a", 0, 0, 0.2236], ["Pu", "3a", 0, 0, 0.7189], ["O", "9b", 0.0195, 0.4078, 0.46], ["O", "9b", 0.0781, 0.7114, 0.3039]], "relaxed_in": "r²SCAN+U (U = 1 eV on Pu)", "starting_structure": "a calculated one from the Alexandria database"}, "ground_state": {"method": "r²SCAN+U", "program": "dft", "energy_above_hull_meV_per_atom": 81, "magnetic_order": "antiferromagnetic"}, "notes_on_the_results": {"notes": ["The remaining notes are on the crystal's structure and ground state.", "The ground state's moments on plutonium are the spins alone, without the orbital moments that spin–orbit coupling brings. The real moments on plutonium, and their order, may be quite different, or they may vanish.", "The electrons with a U may settle in several states, and this is the lowest that a search found in this cell."]}, "run_times": {"this_property": ["r²SCAN+U single point with density of states (20 atoms, 75 k-points, 726-point k-mesh for the density of states, spin-polarised): 14 min on 16 vCPUs (Intel Xeon)."]}}